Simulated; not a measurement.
{"formula": "Pb5Ge3O11", "space_group": "P3", "property": "relaxed structure and ground state", "method": {"name": "LAK", "program": "VASP 6.6.1", "in_general": "The crystal is relaxed with density functional theory in VASP, a plane-wave PAW code, using LAK, a meta-GGA functional, with spin. DFT starts from a learned potential's guess (PET-MAD or PET-OMat) where that lies near the starting structure, and from the starting structure too where the guess goes far. A few collinear magnetic orders are tried wherever a moment survives, and the relaxation keeps the starting symmetry unless such an order lowers it. All this is at 0 K, for perfectly ordered crystals, without zero-point energy, spin–orbit coupling, a Hubbard U or long-range dispersion forces. VASP gives the energies, forces and stresses, and our own optimiser moves the atoms and the cell, with the stress corrected for the finite cutoff.", "caveats": ["Spin–orbit coupling, which is left out, may narrow this gap. In our tests on 186 insulators with lead, pooled over methods from PBE and r²SCAN to hybrids and G₀W₀, it took 0.3 eV off the gap in the median, and up to 1.4."]}, "values": {"volume_Å3_per_atom": 17.98, "density_g_per_cm3": 6.95, "formation_energy_eV_per_atom": -1.648, "band_gap_eV": 2.74, "least_direct_gap_eV": 2.8, "magnetic_order": "none"}, "structure": {"cell": {"a": 10.424, "c": 10.889}, "sites": [["Pb", "1a", 0, 0, 0], ["Pb", "1a", 0, 0, 0.3261], ["Pb", "1a", 0, 0, 0.648], ["Pb", "1b", "1/3", "2/3", 0.3279], ["Pb", "1b", "1/3", "2/3", 0.6679], ["Pb", "1b", "1/3", "2/3", 0.99], ["Pb", "3d", 0.3952, 0.0608, 0.51], ["Pb", "3d", 0.4077, 0.0782, 0.1427], ["Pb", "3d", 0.4089, 0.3364, 0.8468], ["Ge", "3d", 0.0558, 0.7159, 0.1691], ["Ge", "3d", 0.051, 0.3263, 0.8311], ["Ge", "3d", 0.0616, 0.7078, 0.4715], ["O", "3d", 0.0233, 0.6243, 0.3183], ["O", "3d", 0.0843, 0.8363, 0.8637], ["O", "3d", 0.1526, 0.5225, 0.8298], ["O", "3d", 0.1714, 0.4215, 0.1564], ["O", "3d", 0.1713, 0.1641, 0.488], ["O", "3d", 0.1916, 0.1462, 0.1606], ["O", "3d", 0.1964, 0.4561, 0.4761], ["O", "3d", 0.2914, 0.0437, 0.6926], ["O", "3d", 0.3564, 0.0936, 0.9421], ["O", "3d", 0.4292, 0.4192, 0.0605], ["O", "3d", 0.4358, 0.4258, 0.5799]], "relaxed_in": "LAK", "starting_structure": "a measured one from the Crystallography Open Database", "before_relaxation": {"space_group": "P3", "cell": {"a": 10.229, "c": 10.663}, "sites": [["Pb", "1a", 0, 0, 0], ["Pb", "1a", 0, 0, 0.3237], ["Pb", "1a", 0, 0, 0.6526], ["Pb", "1b", "1/3", "2/3", 0.3255], ["Pb", "1b", "1/3", "2/3", 0.6631], ["Pb", "1b", "1/3", "2/3", 0.9866], ["Pb", "3d", 0.3967, 0.0619, 0.5056], ["Pb", "3d", 0.4098, 0.0801, 0.1395], ["Pb", "3d", 0.4155, 0.3394, 0.8396], ["Ge", "3d", 0.0526, 0.715, 0.1665], ["Ge", "3d", 0.0536, 0.3258, 0.8255], ["Ge", "3d", 0.0627, 0.7098, 0.4707], ["O", "3d", 0.0218, 0.6218, 0.3171], ["O", "3d", 0.0808, 0.8297, 0.8602], ["O", "3d", 0.1507, 0.5223, 0.8276], ["O", "3d", 0.1659, 0.4175, 0.1643], ["O", "3d", 0.1685, 0.1623, 0.491], ["O", "3d", 0.1873, 0.1429, 0.1617], ["O", "3d", 0.1933, 0.4562, 0.4816], ["O", "3d", 0.2938, 0.0454, 0.6898], ["O", "3d", 0.3482, 0.0913, 0.9431], ["O", "3d", 0.425, 0.4213, 0.0585], ["O", "3d", 0.4408, 0.4292, 0.5841]]}}, "measured": ["Measured at 298 K: a = 10.229 Å and c = 10.663 Å (Baikie et al., Acta Crystallographica B, 2010; COD 2104666). The relaxed volume is 6.0% larger. In the measured cell, the relaxed fractional coordinates put every atom within 0.11 Å of its measured place."], "notes_on_the_results": {"notes": ["Relaxed Pb₅Ge₃O₁₁: space group P3, 57 atoms in the primitive cell, 17.98 Å³ per atom, 6.95 g/cm³", "Neighbours: Pb1 has 6 O (3 at 2.51 and 3 at 2.72 Å). Pb2 has 6 O (3 at 2.48 and 3 at 2.55 Å) [distorted PbO₆ trigonal prism]. Pb3, Pb5 and Pb6 have 6 O (3 at 2.45 to 2.47 and 3 at 2.84 to 2.89 Å) [3 more O at 3.27 to 3.32 Å]. Pb4 has 6 O (3 at 2.52 and 3 at 2.92 Å) [3 more O at 3.04 Å]. Pb7 has 3 O (1 at 2.23, 1 at 2.31 and 1 at 2.35 Å) [PbO₃ trigonal pyramid]. Pb8 has 4 O at 2.27 to 2.69 Å [PbO₄, all to one side, with angles of 78 to 162°]. Pb9 has 4 O at 2.25 to 2.78 Å [PbO₄, all to one side, with angles of 75 to 160°; 1 more O at 3.02 Å]. Ge1, Ge2 and Ge3 have 4 O at 1.74 to 1.83 Å [GeO₄ tetrahedron, angles 102 to 116°]. O1 has 2 Ge at 1.83 Å (128° apart). O2 and O8 have 1 Ge at 1.76 to 1.77 Å and 2 Pb (1 at 2.23 to 2.25 and 1 at 2.72 to 2.88 Å). O3 and O7 have 1 Ge at 1.77 to 1.79 Å and 3 Pb (2 at 2.35 to 2.52 and 1 at 2.78 to 2.84 Å). O4 has 1 Ge at 1.77 Å and 3 Pb (1 at 2.28, 1 at 2.89 and 1 at 2.92 Å). O5, O9 and O10 have 1 Ge at 1.74 to 1.78 Å and 2 Pb at 2.27 to 2.53 Å. O6 has 1 Ge at 1.75 Å and 3 Pb (1 at 2.51, 1 at 2.55 and 1 at 2.69 Å). O11 has 1 Ge at 1.75 Å and 1 Pb at 2.31 Å (Ge–O–Pb 116°). The shortest Ge–Ge distance is 3.30 Å, Pb–Ge 3.44 Å and Pb–Pb 3.51 Å.", "Formation energy: −1.648 eV per atom, from fcc Pb (space group Fm-3m), Ge (space group Fd-3m) and O₂ molecules.", "Magnetism: no moments survive from a start with parallel spins.", "Band gap (LAK): 2.74 eV, indirect, from A to a point near k = (0.64, −0.32, 0.1). The least direct gap is 2.80 eV, at a point near k = (0.64, −0.32, 0.1). Spin–orbit coupling, which is left out, may narrow this gap. In our tests on 186 insulators with lead, pooled over methods from PBE and r²SCAN to hybrids and G₀W₀, it took 0.3 eV off the gap in the median, and up to 1.4. Here k is in the reciprocal axes of the conventional cell."]}, "run_times": {"this_calculation": ["The learned potential PET-MAD, first guess at the structure, which DFT may not use (57 atoms): 19 s on 4 vCPUs (Intel Xeon).", "VASP, LAK single point, 2 runs (57 atoms): 17 min (9 k-points, spin-polarised, light settings) and 25 min (3×3×3 k-mesh) on 16 vCPUs.", "The learned potential PET-OMat, finite-difference Hessian to precondition DFT's relaxation (57 atoms): 27 s on 4 vCPUs (Intel Xeon).", "VASP, LAK relaxation (57 atoms, 9 k-points, 9 steps): 71 min on 16 vCPUs (AMD EPYC).", "VASP, LAK single point with band energies (57 atoms, 12 k-points, bands at 43 k-points): 90 min on 16 vCPUs (Intel Xeon).", "Together these used 54 vCPU-hours."]}}